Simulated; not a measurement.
{"formula": "KBe2(BO3)F2", "space_group": "R-3c", "property": "lattice thermal conductivity", "of": {"temperature_K": 300}, "method": {"name": "the phonons' Boltzmann equation with three-phonon, four-phonon and isotope scattering, and wave-like tunnelling between branches, on forces from r²SCAN", "program": "The DFT code, and phono3py 4.13, with our own scripts for the force constants, the four-phonon rates and the isotopes' scattering", "known_error": "In our test of r²SCAN near 300 K on 44 crystals that are bonded in three dimensions, it lay typically 13% above single crystals' measured values and 50% above polycrystals', and one in ten was off by a factor of 2. Our first tests had four-phonon rates from the quartic constants alone. With this record's method, on r²SCAN's or r²SCAN+rVV10's forces from the DFT code, 68 crystals' conductivities near 300 K lay a median of 12% above their measured values, and missed them by a factor of 1.3 on average. Most of those have no molecular ion."}, "notes": ["The conductivity is a mean over directions, for the perfect lattice as it is at 0 K, whether or not that survives to this temperature.", "The force constants were fitted to the forces in 78 randomly displaced supercells, with Born charges found by perturbation theory with r²SCAN.", "The strongest bonds set the cubic forces' share, which says little of a loosely held atom.", "The carriers' medians are weighted by the heat that each mode carries, and that of the free path needn't be the product of the other two. These medians follow whichever modes still carry the heat, so more scattering can raise them.", "The carriers' speed along a direction is only its part that way, and the figures that name no direction are of the mean.", "Branches are counted from the lowest at each wavevector.", "The phonons' mesh has 363 wavevectors, and a listed mode's share of the heat is that of all its equivalent wavevectors together. The modes nearest Γ also stand for the longer waves that the mesh misses, so their shares, and those of the lowest frequencies, depend on the mesh.", "Tunnelling between branches is in the conductivity, and is left out of the shares of the heat and of the medians.", "Wavevectors q are in the reciprocal axes of the conventional cell.", "The remaining notes are on the crystal's structure and ground state.", "The gap in r²SCAN is typically 20 to 30% too narrow, by our tests."], "values": {"conductivity_W_per_m_K": 3.7, "conductivity_by_axis_W_per_m_K": {"a": 5.0, "b": 5.0, "c": 1.3}, "isotopically_pure_conductivity_W_per_m_K": 3.8, "conductivity_in_100_nm_grains_W_per_m_K": 3.5, "conductivity_by_axis_within_one_100_nm_grain_W_per_m_K": {"a": 4.7, "b": 4.7, "c": 1.1}, "frequency_below_which_heat_is_carried_in_100_nm_grains_cm-1": {"50%": 275, "90%": 592}, "percent_of_heat_by_the_lowest_three_branches_in_100_nm_grains": 16, "lattice_thermal_diffusivity_mm2_per_s": 1.7, "isochoric_heat_capacity_MJ_per_m3_K": 2.21, "heat_carriers": {"median_free_path_nm": 4.8, "median_speed_km_per_s": 3.6, "median_lifetime_ps": 1.2, "percent_of_heat_capacity_that_carries_half_the_heat": 6.6}, "heat_carriers_along_the_best_direction": {"median_speed_km_per_s": 3.2, "median_lifetime_ps": 1.2, "percent_of_heat_capacity_that_carries_half_the_heat": 4.0}, "heat_carriers_along_the_worst_direction": {"median_speed_km_per_s": 1.4, "median_lifetime_ps": 2.3, "percent_of_heat_capacity_that_carries_half_the_heat": 1.2}, "frequency_below_which_heat_is_carried_cm-1": {"50%": 267, "90%": 588}, "percent_of_heat_by_frequency_cm-1": {"0 to 100": 27, "100 to 200": 18, "200 to 300": 7, "300 to 400": 11, "400 to 500": 10, "500 to 600": 19, "600 to 700": 4, "over 700": 3}, "percent_of_heat_by_branch": {"1": 7, "2": 6, "3": 5, "4": 3, "5": 3, "6": 2, "7 to 54": 73}, "modes_that_carry_the_most_heat": [{"branch": 9, "at": "q = (1/11, 0, 1)", "equivalent_wavevectors": 6, "frequency_cm-1": 111, "speed_km_per_s": 9.0, "lifetime_ps": 2.1, "percent_of_heat": 1.8}, {"branch": 2, "at": "q = (1/11, 0, 0)", "equivalent_wavevectors": 6, "frequency_cm-1": 41, "speed_km_per_s": 3.4, "lifetime_ps": 8.5, "percent_of_heat": 1.6}, {"branch": 3, "at": "q = (0, 1/11, 1)", "equivalent_wavevectors": 6, "frequency_cm-1": 49, "speed_km_per_s": 3.4, "lifetime_ps": 6.9, "percent_of_heat": 1.3}, {"branch": 1, "at": "q = (1/11, 0, 0)", "equivalent_wavevectors": 6, "frequency_cm-1": 24, "speed_km_per_s": 3.1, "lifetime_ps": 7.9, "percent_of_heat": 1.2}, {"branch": 3, "at": "q = (0, 0, 1)", "equivalent_wavevectors": 2, "frequency_cm-1": 30, "speed_km_per_s": 3.2, "lifetime_ps": 14, "percent_of_heat": 1.1}, {"branch": 10, "at": "q = (0, 1/11, 1)", "equivalent_wavevectors": 6, "frequency_cm-1": 116, "speed_km_per_s": 8.0, "lifetime_ps": 1.6, "percent_of_heat": 1.1}, {"branch": 9, "at": "q = (0, 1/11, 1)", "equivalent_wavevectors": 6, "frequency_cm-1": 114, "speed_km_per_s": 8.0, "lifetime_ps": 1.4, "percent_of_heat": 0.9}, {"branch": 15, "at": "q = (1/11, 1/11, 1)", "equivalent_wavevectors": 12, "frequency_cm-1": 169, "speed_km_per_s": 7.8, "lifetime_ps": 0.59, "percent_of_heat": 0.8}], "heat_capacity_weighted_anharmonic_linewidth_percent_of_frequency": 3.9, "cubic_forces_at_classical_thermal_displacements_percent_of_harmonic": 14, "four_phonon_percent_of_heat_carrying_phonons_scattering": 11, "tunnelling_percent_of_conductivity": 10}, "measured": ["Measured on KBe2BO3F2 (R32): thermal conductivity 2.5 W/(m K) (single crystal)."], "structure": {"cell": {"a": 4.425, "c": 37.071}, "sites": [["K", "6b", 0, 0, 0], ["Be", "12c", 0, 0, 0.0988], ["B", "6a", 0, 0, 0.25], ["O", "18e", 0.3094, 0, 0.25], ["F", "12c", 0, 0, 0.1398]], "relaxed_in": "r²SCAN", "starting_structure": "a measured one from the Crystallography Open Database"}, "ground_state": {"method": "r²SCAN", "program": "dft", "energy_above_hull_meV_per_atom": 0, "magnetic_order": "none"}, "notes_on_the_results": {"notes": ["The isotopes' scattering is by Tamura's formula, with each atom's density of modes from our own sum over 18,518 wavevectors, in place of phono3py's widths.", "The four-phonon rates are our own sum of the golden rule. Beside the quartic constants, their amplitude has the cubic ones in second order, which cancel much of the quartic term where stiff bonds swing.", "Resonances, which the three-phonon rates already count, are subtracted from the four-phonon ones, and a rate that then falls below zero is set to zero.", "The conductivity along c may not be converged, since the mesh of phonons has no more wavevectors along c than the coarser one that checks it.", "The conductivity would be 13% higher without four-phonon scattering, and 1% lower in the relaxation-time approximation.", "Our own correction for the longest sound waves, which phono3py's mesh samples poorly, gives 3% of the conductivity.", "The grains' walls are taken to scatter every phonon. The conductivity in grains includes 0.38 W/(m K) of tunnelling, which was calculated again with the walls' scattering added to the modes' widths. The values by axis within one grain include tunnelling.", "Tunnelling isn't calculated again for the mean values without four-phonon scattering and with one isotope of each element, but is held at 0.37 W/(m K).", "By the fitted force constants, the lowest optical mode at Γ is 57 cm⁻¹, moving the atoms mostly perpendicular to c, with 63% of its kinetic energy on O, 16% on Be and 12% on B; and the lowest mode of the waves that double the cell, at q = (0, 0, 3/2), is 37 cm⁻¹, moving the atoms mostly perpendicular to c, with 41% of its kinetic energy on O, 19% on F, 18% on K and 13% on Be. Under 40 cm⁻¹ the fit can be off by tens of cm⁻¹, and can hide a weak instability. A mode can be low because its atoms are heavy, so these shares needn't show which atom is held most loosely.", "A separate calculation of its harmonic spectrum, by frozen waves, found no imaginary mode at its own wavevectors."]}, "run_times": {"this_property": ["Drawing of randomly displaced supercells: 2 s on 4 vCPUs (AMD EPYC).", "r²SCAN single point, 34 runs: from 5 s (90 atoms, 3 k-points) to 12 s (90 atoms, 8 k-points) on 16 vCPUs, summing to 4.1 min.", "r²SCAN single point, 48 runs: from 8 s (54 atoms, 3 k-points) to 17 s (72 atoms, 4 k-points) on 4 vCPUs (AMD EPYC), summing to 10 min.", "r²SCAN DFPT permittivity and Born charges with their ground state (18 atoms, 50 k-points, further k-points of its own for the field's response): 9 s on 16 vCPUs (AMD EPYC).", "phono3py and our own script, phonon Boltzmann transport with three-phonon scattering and randomly sampled four-phonon processes, after a fit of force constants to given forces (18 atoms, 363 three-phonon q-points): 11 min on 16 vCPUs (AMD EPYC).", "Together these used 4.6 vCPU-hours."]}}